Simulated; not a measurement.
{"formula": "Sr8La", "space_group": "I4/mmm", "property": "Bader charges", "method": {"name": "r²SCAN, with Bader's analysis of the density", "program": "our DFT code", "known_error": "In our tests on over 100 crystals, our DFT code's and VASP's mean charges of an element differed by 0.01 e in the median, and by about 0.3 e at most, in perchlorates, where our DFT code's match a calculation with all the electrons."}, "notes": ["Sites are numbered by element in the order of the structure's list, and are given only where an element's atoms differ by 0.05 e or more.", "A Bader charge is not an oxidation state: in a salt it's usually smaller, and in an alloy it also counts how the atoms share the space.", "Our own script averages the atoms' charges, and gives any maximum of the density on a bond between two like atoms of a non-metal or metalloid to those atoms.", "Electrons between the atoms, as in an electride, count as an atom's unless the density has a maximum there.", "The remaining notes are on the crystal's structure and ground state.", "r²SCAN can give a metal moments that are too large, or that the real one lacks, and can choose the wrong order."], "values": {"mean_charges_e": {"Sr": 0.34, "La": -2.72}, "charges_of_unlike_sites_e": {"Sr1": 0.5, "Sr2": 0.19}, "mean_basin_volumes_Å3": {"Sr": 47.3, "La": 110.0}, "electrons_outside_the_atoms_per_formula_unit": 0.04}, "structure": {"cell": {"a": 12.559, "c": 6.208}, "sites": [["Sr", "8h", 0.3388, 0.3388, 0], ["Sr", "8i", 0.3272, 0, 0], ["La", "2a", 0, 0, 0]], "relaxed_in": "r²SCAN", "starting_structure": "a calculated one from the Alexandria database"}, "ground_state": {"method": "r²SCAN", "program": "our DFT code", "energy_above_hull_meV_per_atom": 52, "magnetic_order": "ferromagnetic"}, "notes_on_the_results": {"notes": ["The density has maxima away from the nuclei, whose 0.04 electrons per formula unit belong to no atom."]}, "run_times": {"this_property": ["Our DFT code, r²SCAN single point with Bader charges (9 atoms, 180 k-points, spin-polarised): 38 s on 16 vCPUs (AMD EPYC)."]}}